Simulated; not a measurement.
{"formula": "Hf3O3N2", "space_group": "Cmcm", "property": "point defect", "of": {"defect": "N vacancy"}, "method": {"name": "r²SCAN supercell at one k-point, searched from several starting structures in PBEsol, corrected for its size, and set against HSE06's band edges", "program": "VASP 6.6.1, with our DFT code for the band edges and the permittivity, and pydefect 0.10.1 for the correction", "known_error": "Seven anion vacancies' levels were 0.6 eV from measured ones on average; formation energies were 0.5 eV off for Schottky and Frenkel pairs, nearly all in halides, and a like calculation of neutral oxygen vacancies was 0.8 eV off."}, "notes": ["Charges from +3 to −3 were calculated, in a supercell of 80 atoms whose images lie 10.5 Å apart. There, at one mean-value k-point, away from Γ, VASP relaxed 17 defect structures with PBEsol, and then, with r²SCAN, the best at each charge that the defect held. A relaxation stops, often at its first step in the second functional, once it is predicted to gain under 4 meV more in the first or 8 meV in the second, and that gain is counted. One that runs out of steps may have up to 50 meV left. The size correction (after Kumagai and Oba) uses a static permittivity of 12 to 22 by axis.", "The remaining notes are on the crystal's structure and ground state.", "The gap in r²SCAN is typically 20 to 30% too narrow, by our tests."], "caution": "Some of these results are doubtful; see the notes after them.", "structure": {"cell": {"a": 4.031, "b": 10.51, "c": 10.535}, "sites": [["Hf", "4c", 0, 0.1918, 0.25], ["Hf", "8f", 0, 0.1438, 0.5571], ["O", "4c", 0, 0.7519, 0.25], ["O", "8f", 0, 0.0436, 0.116], ["N", "8f", 0, 0.3008, 0.0789]], "relaxed_in": "r²SCAN", "starting_structure": "a calculated one from the Materials Project"}, "values": {"host_band_gap_eV": 4.58, "stable_charges": [3, 2, 1, 0, -1, -2, -3], "further_charges_may_be_stable": true, "transition_levels": [{"charges": "+3/+2", "above_valence_band_eV": 1.51, "below_conduction_band_eV": 3.06}, {"charges": "+2/+1", "above_valence_band_eV": 2.04, "below_conduction_band_eV": 2.54}, {"charges": "+1/0", "above_valence_band_eV": 3.89, "below_conduction_band_eV": 0.69}, {"charges": "0/-1", "above_valence_band_eV": 3.96, "below_conduction_band_eV": 0.62}, {"charges": "-1/-2", "above_valence_band_eV": 4.26, "below_conduction_band_eV": 0.31}, {"charges": "-2/-3", "above_valence_band_eV": 4.5, "below_conduction_band_eV": 0.08}], "formation_energy_with_fermi_level_at_valence_band_top_eV": {"+3": -3.96, "+2": -2.44, "+1": -0.41, "0": 3.48, "-1": 7.44, "-2": 11.71, "-3": 16.21}, "formation_energy_with_fermi_level_in_mid_gap_eV": 1.88, "growth_for_these_energies": {"favours_the_defect": "most", "chemical_potentials_from_elements_at_0_K_eV": {"N": -1.79}, "in_equilibrium_with": ["the phases into which the crystal would decompose, in its place", "solid HfO₂ from the Materials Project", "solid Hf₂ON₂ from the Materials Project", "solid HfN from OQMD"]}, "opposite_growth": {"chemical_potentials_from_elements_at_0_K_eV": {"N": -1.03}, "in_equilibrium_with": ["the phases into which the crystal would decompose, in its place", "N₂ gas at 1000 K and 1 bar"], "adds_to_formation_energy_eV": 0.76}, "unpaired_electrons": {"+3": 0, "+2": 1, "+1": 0, "0": 1, "-1": 2, "-2": null, "-3": 2}, "capture_of_a_carrier": {"charge_before": 2, "captures": "electron", "zero_phonon_line_eV": 2.54, "relaxation_energy_eV": 0.76, "mean_phonon_energy_meV": 55, "huang_rhys_factor": 13.9, "classical_barrier_to_nonradiative_capture_eV": 1.05, "emission_peak_if_radiative_eV": 1.78, "emission_width_at_300_K_eV": 0.54}}, "ground_state": {"method": "r²SCAN", "program": "our DFT code", "energy_above_hull_meV_per_atom": 25, "magnetic_order": "none"}, "notes_on_the_results": {"notes": ["Aligned by the mean electrostatic potential, HSE06's valence-band top lies 0.48 eV below r²SCAN's, and its conduction-band bottom 0.32 eV above r²SCAN's, whose gap is 3.77 eV with the supercell's settings. These values leave out spin–orbit coupling, which hardly changes the ground state's gap. Unless it is said below, a deep level stays put while those edges move, so its depth changes by that edge's shift.", "At a charge of +3, its 4 nearest Hf (at first 2.11 to 2.19 Å away) move about 0.25 Å outwards. At a charge of +2, with one unpaired electron and 60% of the atoms' spin on four Hf, its 4 nearest Hf (at first 2.11 to 2.19 Å away) move about 0.15 Å outwards. At a charge of +1, its 4 nearest Hf (at first 2.11 to 2.19 Å away) move about 0.05 Å outwards. At a charge of 0, with one unpaired electron and 71% of the atoms' spin on four Hf, its 4 nearest Hf (at first 2.11 to 2.19 Å away) move by under 0.05 Å on average. At a charge of −1, with two unpaired electrons and 67% of the atoms' spin on three Hf, its 4 nearest Hf (at first 2.11 to 2.19 Å away) move by up to 0.2 Å inwards.", "These energies put the crystal 7 meV per atom above its competing phases of other formulas, which is within the functional's error, so it is taken as level with them, which narrows the chemical potentials' range or fixes them.", "At a charge of +2 the defect can capture an electron from the conduction-band bottom, which frees 2.54 eV. The atoms then move, by 2.4 amu^½ Å in mass-weighted distance, and give 0.76 eV to phonons, so the emission peaks at 1.78 eV. Of that relaxation, 0.26 eV is the correction for the cell's size, mostly for the ions' polarisation beyond it. The motion and its forces are only those within the cell. By the forces that set off that motion, the phonons' mean energy is 55 meV, and so the Huang–Rhys factor is 14. That makes the band 0.48 eV wide at half its height in the cold, and 0.54 eV at 300 K. The two states' parabolas cross 1.0 eV up, which is the classical barrier to capture without light. Any error in HSE06's gap passes into these energies. Stiff modes rule the phonons' mean energy, so the Huang–Rhys factor is a lower bound. In our tests in GaN, this method's emission peaks were 0.15 to 0.9 eV too low.", "The spin isn't settled, since with three unpaired electrons the charge of −2 lies only about 0.01 eV higher than with one. That near the conduction-band bottom, and at so high a charge, (−2/−3) may not lie in the gap at all, given the error of the correction for the cell's size.", "With the Fermi level at the valence-band top, O on N's site and a distant vacancy of O together cost 1.2 eV less, so there this vacancy may turn into such a pair.", "N₂ and O₂ are taken as no richer than at 1000 K and 1 bar, and all else is at 0 K. With the Fermi level less than 1.32 eV above the valence-band top its energy is below zero, so it would form until it had pushed the Fermi level back.", "The level (−1/−2) lies inside r²SCAN's own conduction band, and would leave the gap if it moved with that edge to HSE06's. The level (−2/−3) lies inside r²SCAN's own conduction band, and would leave the gap if it moved with that edge to HSE06's. The charges 0 and −2 are stable by 0.12 eV at most, which is within this method's error, so they may not all be stable. Its structure at a charge of −2 and −3 isn't described here, and may differ by bonds that are broken or made. Each charge's spin was chosen at a k-point that splits degenerate levels, and in PBEsol unless another came close there, so a higher one may be the true one. HSE06 often makes so wide a gap too narrow, by a few tenths of an eV or, in the widest, by over 2 eV, so levels may lie further from one edge or both than is given, and one just inside the true gap may be missed. The edges' error also passes into the formation energies of charged states, and of those with a shallow or localised carrier.", "The remaining notes are on the crystal's structure and ground state.", "The crystal lies 25 meV per atom above another structure of this formula, one from our own calculations in space group Cmc2_1."]}, "run_times": {"this_property": ["Our DFT code, r²SCAN single point (16 atoms, 48 k-points): 7 s on 4 vCPUs (Intel Xeon).", "Our DFT code, HSE06 single point with band energies (16 atoms, 24 k-points, bands at 3 k-points): 56 s on 16 vCPUs (Intel Xeon).", "Our DFT code, r²SCAN single point with band energies (16 atoms, 96 k-points, bands at 4 k-points): 12 s on 4 vCPUs (Intel Xeon 6975P-C).", "Our DFT code, r²SCAN DFPT Γ-point phonons, permittivity and Born charges with their ground state (16 atoms, 48 k-points, further k-points of its own for the field's response): 60 s on 16 vCPUs (AMD EPYC).", "pydefect, finite-size charge corrections, 23 runs: 2 to 3 s each on 4 vCPUs, summing to 56 s.", "Its runs, timed or not, include those on the perfect crystal, and any on an element, but not those behind its hull of competing phases."]}}